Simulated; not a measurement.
{"formula": "BaRhV2O8", "space_group": "P-3", "property": "electric field gradients and quadrupole couplings", "method": {"name": "r²SCAN", "program": "dft", "known_error": "In our tests on 74 crystals, none a known magnet or with a U, 83 quadrupole couplings lay typically 10% from the measured ones, but small ones can be far off, and in four salts with nearly degenerate d orbitals Fe's Mössbauer splittings were mostly 1.6 to 3 times too large."}, "notes": ["The gradients are for atoms at rest. Vzz is the tensor's principal value of largest size. A coupling is the size of eQVzz/h, for the isotope's tabulated quadrupole moment Q (Stone, IAEA, INDC(NDS)-0833, 2021). A site's number counts its element's sites in the structure's order.", "The gradients are those of the magnetic state, whose order, uneven filling of the orbitals or slight distortion can give a site a gradient or an asymmetry that the structure's symmetry forbids. Where it makes a site's atoms differ, the largest is given. An NQR line leaves out the hyperfine field of that order, which would split it.", "The remaining notes are on the crystal's structure and ground state.", "r²SCAN can choose the wrong magnetic order, or give one to a crystal that really has none."], "caution": "The crystal's structure or ground state is in some doubt; see the notes after the results.", "values": {"sites": {"Ba": {"Vzz_1e21_V_per_m2": -4.64, "asymmetry": 0.0, "isotope": "137Ba", "quadrupole_coupling_size_MHz": 26.5, "highest_NQR_line_MHz": 13.2}, "Rh": {"Vzz_1e21_V_per_m2": 19.6, "asymmetry": 0.0}, "V": {"Vzz_1e21_V_per_m2": 1.65, "asymmetry": 0.0, "Vzz_axis": "along c (towards a neighbouring O)", "isotope": "51V", "quadrupole_coupling_size_MHz": 2.07, "highest_NQR_line_MHz": 0.445}, "O1": {"Vzz_1e21_V_per_m2": 0.59, "asymmetry": 0.0, "isotope": "17O", "quadrupole_coupling_size_MHz": 0.364, "highest_NQR_line_MHz": 0.109}, "O2": {"Vzz_1e21_V_per_m2": 7.18, "asymmetry": 0.2, "isotope": "17O", "quadrupole_coupling_size_MHz": 4.44, "highest_NQR_line_MHz": 1.32}}}, "structure": {"cell": {"a": 5.223, "c": 7.322}, "sites": [["Ba", "1a", 0, 0, 0], ["Rh", "1b", 0, 0, 0.5], ["V", "2d", "1/3", "2/3", 0.2743], ["O", "2d", "1/3", "2/3", 0.0485], ["O", "6g", 0.0521, 0.3186, 0.3365]], "relaxed_in": "r²SCAN", "starting_structure": "a calculated one from the Alexandria database"}, "ground_state": {"method": "r²SCAN", "program": "dft", "energy_above_hull_meV_per_atom": 66, "magnetic_order": "antiferromagnetic", "kind_of_order_is_decided_in_this_method": false}, "notes_on_the_results": {"notes": ["By Löwdin's projections, V's d orbitals hold 3.28 electrons, and dxy + dx²−y² − (dxz + dyz)/2 − dz² is −0.08, with z along the axis of Vzz. These counts move charge from anions to cations, so they compare only between sites with like neighbours, and to about 0.03 electron. A positive imbalance makes Vzz more positive, but uneven p orbitals, which aren't counted, often outweigh it.", "The remaining notes are on the crystal's structure and ground state.", "The magnetic order is undecided, since the lowest states are too close to rank with confidence.", "The gap depends on the order: in r²SCAN and on the same k-points, another state, with a net moment of 1.0 μB per formula unit, has a gap that is 0.07 eV narrower.", "Without a U, the gap in r²SCAN of a compound with moments on an open d shell can be several times too narrow.", "The ground state leaves out spin–orbit coupling, which is strong on Rh, and can change or remove the moments, and with them the order and any gap."]}, "run_times": {"this_property": ["r²SCAN single point with electric field gradients (24 atoms, 147 k-points, spin-polarised): 29 s on 16 vCPUs (AMD EPYC).", "r²SCAN single point (24 atoms, 147 k-points, spin-polarised): 42 s on 16 vCPUs (AMD EPYC).", "Together these used 19 vCPU-minutes."]}}